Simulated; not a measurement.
{"formula": "Ba2TaO4", "space_group": "I4/mmm", "property": "Raman spectrum", "method": {"name": "harmonic modes at Γ, from force constants by perturbation theory in r²SCAN", "program": "The DFT code, with our own scripts for the modes and their symmetries", "known_error": "In our tests on 8 metals, half of 23 measured Raman lines were met within 2.1%, but three were 13 to 15% off."}, "notes": ["Only a few kinds of bond are examined in naming a mode's motion, so it may also stretch others.", "The lines' areas aren't calculated.", "The k-points can move a metal's low modes far: in our tests a denser mesh raised one by half in one metal, and made a large imaginary one real in another.", "The values leave out spin–orbit coupling."], "caution": "Some of these results are doubtful; see the notes after them.", "structure": {"cell": {"a": 4.086, "c": 13.428}, "sites": [["Ba", "4e", 0, 0, 0.3507], ["Ta", "2a", 0, 0, 0], ["O", "4c", 0, 0.5, 0], ["O", "4e", 0, 0, 0.1507]], "relaxed_in": "r²SCAN", "starting_structure": "a calculated one from the Alexandria database"}, "values": {"lines_allowed_by_symmetry": 4, "strongest_line_cm-1": null, "strongest_line_percent_of_area": null, "strongest_line_efficiency_1e-9_per_cm_per_sr": null, "total_efficiency_1e-9_per_cm_per_sr": null, "lines": [{"frequency_cm-1": 93, "symmetry": "Eg", "kinetic_energy_and_motion": "Ba 99%"}, {"frequency_cm-1": 126, "symmetry": "A1g", "kinetic_energy_and_motion": "Ba 100%"}, {"frequency_cm-1": 229, "symmetry": "Eg", "kinetic_energy_and_motion": "O 99%"}, {"frequency_cm-1": 491, "symmetry": "A1g", "kinetic_energy_and_motion": "O 100%; stretches Ta–O"}], "optical_modes_by_where_symmetry_allows_them": {"Raman": "2A1g + 2Eg", "infrared": "3A2u + 4Eu", "neither Raman nor infrared": "B2u"}}, "ground_state": {"method": "r²SCAN", "program": "dft", "energy_above_hull_meV_per_atom": 37, "magnetic_order": "none"}, "notes_on_the_results": {"notes": ["In r²SCAN the crystal has no gap, so any laser would be in resonance.", "A separate calculation of its harmonic spectrum, by frozen waves, found no imaginary mode at its own wavevectors."]}, "run_times": {"this_property": ["r²SCAN DFPT Γ-point phonons with their ground state (7 atoms, 800 k-points): 4.2 min on 16 vCPUs (AMD EPYC)."]}}